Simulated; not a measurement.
{"material": "Al0.75Sc0.25N with In on 16.7% of the cation sites, stress-free", "series": ["Wurtzites with 8 In on cation sites, in a cell of 48 formula units, stress-free: the host changes", "Al0.75Sc0.25N with 8 X on cation sites, in a cell of 48 formula units, stress-free: the element X changes", "Al0.75Sc0.25N with n In on cation sites, in a cell of 48 formula units, stress-free: the number n changes"], "method": "Plane-wave PAW DFT in our DFT code, with static nuclei, in a neutral periodic cell of 48 formula units, Al28Sc12In8N48. Structures were searched with the learned potential PET-MAD, which also proposed the steps, and relaxed on r²SCAN+rVV10's forces at the k-point (¼, ¼, ¼). Values in r²SCAN, PBEsol and LDA are each relaxed again in that functional, on its own lattice, and HSE06's are single points on the r²SCAN+rVV10 structures. Energies, gaps and charges are taken on four k-points that include Γ, after a search for lower electronic states, which also tries spin in the main method, and in the others if the gap is narrow. A gap is between the last filled and the first empty level there, a defect's included. The smooth cutoff is centred at 570 eV, or 510 eV in HSE06. The cell's size and c/a are free, and it keeps its hexagonal shape. The cations are in one fixed quasi-random arrangement. Coordinations are Hoppe's effective ones, with their weighted bond lengths. The dopants' and vacancies' sites aren't searched again in the reversed state, so it can differ in energy. Uniform reversal is a climbing elastic band on which the columns of atoms along c are held in step. The atoms are otherwise free. A barrier is its top over the starting state. That top wasn't tested for a second unstable direction, so a lower way may lie beside it. The polarisation is half the charge that a reversal moves along c, by Berry phases. Those phases, and the images' and the reversed state's energies, are at (¼, ¼, ¼). The steepest slope is the field along c at which the band's own path would run downhill throughout. Nothing is relaxed in a field, so it only estimates the intrinsic coercive field. Real films switch by nuclei and moving walls, at lower fields. The free path holds no atoms, and its barrier depends on the cell's size. It was searched with PET-MAD, on which its way between the saddles rests. The other methods have only the saddle that is highest in the main one.", "known_errors": ["The checks against measurements give mean differences, for r²SCAN+rVV10 unless another method is named. Our marks were set beforehand. A value's is in brackets, and changes between compositions or stresses have to be within 50% of their size, with 80% going the right way.", "The polarisation, against the remanent one of AlScN, AlBN, AlYN, AlGdN, GaScN and ZnMgO films: 7% off on 15 values (mark 10%); the changes are 37% off; 6 of 6 go the right way. This met our marks.", "The steepest slope of a uniform reversal's energy against its polarisation, in stress-free cells, against alloy films' coercive fields: 4.0 times as large on 9 values (mark 50%). This missed our marks. In clamped AlScN it's 6 times. Films switch by nuclei and moving walls.", "That slope's relative changes, against those of coercive fields: the changes are 39% off; 12 of 14 go the right way. This met our marks.", "Barriers have no measured values. Other dopants weren't checked, nor the effects of vacancies.", "VASP's r²SCAN+rVV10 differs by 1% on 6 barriers (of 228 meV per formula unit on average).", "In undoped crystals, on 24 barriers (of 409 meV per formula unit on average), the differences from the RPA are 3% for r²SCAN+rVV10, 4% for r²SCAN, 8% for PBEsol, 4% for LDA and 2% for HSE06.", "The free path is searched twice, the second time harder, and the lower sound one is kept. ", "Our DFT code warns that the Berry phases' mesh is coarse, but 2×2×4 k-points changed 7 polarisations by 0.2% at most.", "Another quasi-random arrangement of the dopants changed 12 uniform barriers by 4% on average, and 19 meV per formula unit at most."], "starting_state": {"r²SCAN+rVV10": {"a_A": 3.282, "c_A": 5.152, "c_over_a": 1.57, "mean_u": 0.3875, "least_and_most_buckling_of_a_column_A": [0.4, 0.71], "volume_per_cation_site_A3": 24.03, "by_element": {"Al": {"coordination": 4.0, "bond_A": 1.909, "bader_charge_e": 2.49}, "In": {"coordination": 4.0, "bond_A": 2.13, "bader_charge_e": 1.54}, "Sc": {"coordination": 4.0, "bond_A": 2.083, "bader_charge_e": 1.89}, "N": {"coordination": 3.7, "bond_A": 1.962, "bader_charge_e": -2.18}}}, "gap_eV": {"r²SCAN+rVV10": 3.2, "HSE06": 3.95}}, "uniform_reversal": {"by the layered hexagonal structure": {"motion": "Each buckled layer flattens, and buckles the other way.", "barrier_meV_per_formula_unit": {"r²SCAN+rVV10": 174.9, "r²SCAN": 185.8, "PBEsol": 142.7, "LDA": 138.9, "HSE06": 177.7}, "polarisation_uC_per_cm2": {"r²SCAN+rVV10": 115.9, "r²SCAN": 116.0, "PBEsol": 115.7, "LDA": 117.3}, "steepest_slope_as_a_field_there_and_back_MV_per_cm": {"r²SCAN+rVV10": [20.8, 21.3], "r²SCAN": [22.0, 22.4], "PBEsol": [17.4, 18.1], "LDA": [17.5, 18.1]}, "reversed_state's_energy_meV_per_formula_unit": {"r²SCAN+rVV10": 3.1, "r²SCAN": 2.9, "PBEsol": 2.4, "LDA": 2.7}, "r²SCAN+rVV10": {"anions'_mean_travel_against_the_cations_A": 1.164, "effective_charge_of_an_anion_over_that_travel_e": -2.99, "images": {"charge_switched_uC_per_cm2": [0.0, 7.2, 16.8, 30.9, 51.2, 80.3, 124.7, 158.4, 184.3, 202.7, 215.5, 224.8, 231.9], "energy_meV_per_formula_unit": [0.0, 10.2, 38.1, 81.2, 130.0, 165.7, 174.7, 164.5, 128.1, 81.6, 41.5, 13.7, 3.1], "largest_force_left_eV_per_A": 0.03}}, "top": {"r²SCAN+rVV10": {"a_A": 3.463, "c_A": 4.406, "c_over_a": 1.272, "mean_u": 0.5079, "least_and_most_buckling_of_a_column_A": [-0.04, -0.02], "volume_per_cation_site_A3": 22.88, "by_element": {"Al": {"coordination": 4.3, "bond_A": 1.974, "bader_charge_e": 2.5}, "In": {"coordination": 4.8, "bond_A": 2.171, "bader_charge_e": 1.62}, "Sc": {"coordination": 4.8, "bond_A": 2.119, "bader_charge_e": 1.89}, "N": {"coordination": 4.3, "bond_A": 2.03, "bader_charge_e": -2.2}}}, "gap_eV": {"r²SCAN+rVV10": 2.44, "HSE06": 3.16}}}}, "lowest_free_path_found": {"search": "PET-MAD relaxed 10 paths, towards 1 reversed state. The one that was kept, by its r²SCAN+rVV10 top, began as the route by the layered hexagonal structure, taken by single columns. It has 18 high summits in PET-MAD, of which r²SCAN+rVV10 refined 3.", "barrier_meV_per_formula_unit": {"r²SCAN+rVV10": 76.7, "r²SCAN": 73.1, "PBEsol": 72.9, "LDA": 76.7, "HSE06": 72.3}, "r²SCAN+rVV10": {"barrier_eV_per_cell": 3.68, "barrier_over_the_lowest_uniform_one": 0.44, "columns_at_the_top": {"under a fifth of the way": 7, "on their way": 1, "over four fifths of the way": 16}}, "top": {"r²SCAN+rVV10": {"a_A": 3.297, "c_A": 5.188, "c_over_a": 1.573, "mean_u": 0.5397, "least_and_most_buckling_of_a_column_A": [-0.71, 0.71], "volume_per_cation_site_A3": 24.42, "by_element": {"Al": {"coordination": 3.9, "bond_A": 1.902, "bader_charge_e": 2.49}, "In": {"coordination": 4.0, "bond_A": 2.136, "bader_charge_e": 1.54}, "Sc": {"coordination": 3.9, "bond_A": 2.079, "bader_charge_e": 1.89}, "N": {"coordination": 3.6, "bond_A": 1.957, "bader_charge_e": -2.18}}}, "gap_eV": {"r²SCAN+rVV10": 2.95, "HSE06": 3.67}}}, "changes": {"from": "AlN with Sc on 25% of the cation sites, stress-free", "the barrier to uniform reversal by the layered hexagonal structure, in meV per formula unit": {"r²SCAN+rVV10": 57.5, "r²SCAN": 59.0, "PBEsol": 57.3, "LDA": 59.1, "HSE06": 62.4, "methods_agree_on_the_sign": "yes"}, "the barrier on the lowest free path found, in meV per formula unit": {"r²SCAN+rVV10": 1.5, "r²SCAN": -0.1, "PBEsol": 1.5, "LDA": 3.3, "HSE06": 0.0, "methods_agree_on_the_sign": "too close to tell"}, "the polarisation that reverses by the layered hexagonal structure, in μC/cm²": {"r²SCAN+rVV10": -1.0, "r²SCAN": -1.3, "PBEsol": 0.1, "LDA": 0.7, "methods_agree_on_the_sign": "no"}}, "r²SCAN+rVV10_structure_at_the_top_by_the_layered_hexagonal_structure": {"cell_A": [[10.389, 0.0, 0.0], [0.0, 11.996, 0.0], [0.0, 0.0, 8.812]], "fractional_positions": {"Al": "0.9995 0.0032 0.9717; 0.1601 0.2476 0.9753; 0.9991 0.1606 0.2144; 0.1687 0.4125 0.2135; 0.9994 0.0011 0.4689; 0.9944 0.1582 0.7264; 0.0023 0.4986 0.9744; 0.1605 0.9240 0.2216; 0.0000 0.5001 0.4642; 0.1646 0.7563 0.4714; 0.0004 0.6715 0.7213; 0.1582 0.9195 0.7185; 0.3328 0.1681 0.2171; 0.4960 0.4109 0.2224; 0.5075 0.2494 0.4634; 0.3327 0.4998 0.9732; 0.4983 0.7539 0.9716; 0.4990 0.9202 0.2145; 0.4952 0.7525 0.4675; 0.4984 0.9196 0.7250; 0.8410 0.2417 0.9764; 0.6706 0.1655 0.2181; 0.8344 0.2433 0.4634; 0.6720 0.1634 0.7223; 0.8364 0.7568 0.9690; 0.8390 0.9249 0.2148; 0.6646 0.4941 0.4629; 0.8422 0.9223 0.7254", "In": "0.1602 0.2457 0.4669; 0.1631 0.4158 0.7240; 0.0018 0.6689 0.2196; 0.6673 0.0031 0.4700; 0.8409 0.4061 0.7176; 0.6709 0.5004 0.9727; 0.8352 0.7521 0.4703; 0.6692 0.6748 0.7193", "Sc": "0.1585 0.7544 0.9699; 0.3263 0.9989 0.9729; 0.5035 0.2482 0.9793; 0.3313 0.9957 0.4675; 0.3329 0.1666 0.7208; 0.5040 0.4113 0.7186; 0.3339 0.6698 0.2192; 0.3322 0.4992 0.4666; 0.3313 0.6745 0.7205; 0.6715 0.9980 0.9708; 0.8361 0.4075 0.2210; 0.6635 0.6718 0.2192", "N": "0.0006 0.0019 0.2212; 0.1637 0.2460 0.2112; 0.9862 0.1566 0.4706; 0.1550 0.4217 0.4600; 0.0013 0.0019 0.7278; 0.1491 0.2392 0.7393; 0.9991 0.1631 0.9792; 0.1670 0.4171 0.9840; 0.0103 0.4928 0.2192; 0.1708 0.7679 0.2295; 0.0137 0.6595 0.4822; 0.1517 0.9159 0.4740; 0.9990 0.5155 0.7285; 0.1540 0.7606 0.7206; 0.9868 0.6603 0.9662; 0.1520 0.9238 0.9753; 0.3301 0.0028 0.2230; 0.5020 0.2455 0.2260; 0.3476 0.1709 0.4670; 0.5071 0.4080 0.4667; 0.3292 0.9908 0.7233; 0.5146 0.2387 0.7227; 0.3232 0.1726 0.9789; 0.4884 0.4187 0.9824; 0.3331 0.4891 0.2212; 0.4978 0.7640 0.2213; 0.3306 0.6786 0.4733; 0.4979 0.9069 0.4719; 0.3381 0.5026 0.7284; 0.4964 0.7658 0.7271; 0.3396 0.6638 0.9750; 0.4976 0.9105 0.9768; 0.6671 0.0010 0.2187; 0.8369 0.2340 0.2244; 0.6693 0.1804 0.4679; 0.8385 0.4124 0.4665; 0.6674 0.9998 0.7282; 0.8350 0.2288 0.7241; 0.6815 0.1706 0.9809; 0.8516 0.4029 0.9771; 0.6560 0.4918 0.2340; 0.8309 0.7681 0.2115; 0.6496 0.6599 0.4675; 0.8469 0.9252 0.4772; 0.6694 0.4992 0.7097; 0.8492 0.7633 0.7343; 0.6670 0.6833 0.9761; 0.8473 0.9168 0.9720"}}, "run_times": ["one route's r²SCAN+rVV10 relaxations and elastic bands in our DFT code, with starts and steps from PET-MAD (96 atoms): 689 s on 8 vCPUs (AMD EPYC).", "a search for paths with PET-MAD, and its r²SCAN+rVV10 saddles in our DFT code, 2 runs (96 atoms): 3,085 to 7,223 s each on 16 vCPUs (AMD EPYC).", "r²SCAN+rVV10 single points in our DFT code, with a search for lower electronic states and Bader charges (96 atoms): 446 s on 16 vCPUs (AMD EPYC).", "the phases, bands and saddle relaxed again in r²SCAN, in our DFT code, with steps from PET-MAD (96 atoms): 722 s on 8 vCPUs (AMD EPYC).", "r²SCAN single points in our DFT code, with a search for lower electronic states (96 atoms): 220 s on 16 vCPUs (AMD EPYC).", "the phases, bands and saddle relaxed again in PBEsol, in our DFT code, with steps from PET-MAD (96 atoms): 356 s on 8 vCPUs (AMD EPYC).", "PBEsol single points in our DFT code, with a search for lower electronic states (96 atoms): 37 s on 16 vCPUs (AMD EPYC).", "the phases, bands and saddle relaxed again in LDA, in our DFT code, with steps from PET-MAD (96 atoms): 351 s on 8 vCPUs (AMD EPYC).", "LDA single points in our DFT code, with a search for lower electronic states (96 atoms): 53 s on 16 vCPUs (AMD EPYC).", "HSE06 single points in our DFT code, with a search for lower electronic states (96 atoms): 42 s on one H200.", "r²SCAN+rVV10 single points in our DFT code, with a search for lower electronic states and Berry phases (96 atoms): 368 s on 16 vCPUs (AMD EPYC).", "r²SCAN single points in our DFT code, with a search for lower electronic states and Berry phases (96 atoms): 260 s on 16 vCPUs (AMD EPYC).", "PBEsol single points in our DFT code, with a search for lower electronic states and Berry phases (96 atoms): 81 s on 16 vCPUs (AMD EPYC).", "LDA single points in our DFT code, with a search for lower electronic states and Berry phases (96 atoms): 48 s on 16 vCPUs (AMD EPYC)."]}